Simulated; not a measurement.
{"formula": "Ca6Au2S", "space_group": "P2_1/c", "property": "relaxed structure and formation energy", "method": {"name": "r²SCAN", "program": "dft", "known_error": "On alloys and other crystals with few anions or none in our tests, it missed measured formation enthalpies by 0.05 eV per atom and volumes by 1.5% on average. Its competing phases and elements may have used any of our builds. Put on one zero, their energies agreed within 0.13 meV per atom in nine of ten, but about one magnetic run in fifty ended in another state."}, "notes": ["A learned potential took the relaxation's first steps, and DFT finished it. No distortion of lower symmetry was looked for, except any that an order of spins or orbitals brings, so the crystal may be unstable against one.", "The values with spin–orbit coupling rest on a further run, with no atom moved. All the others leave it out.", "The hull is built from a list of measured and predicted phases of these elements, in the same method. Most of those were relaxed by a learned potential and then loosely by DFT, which in a few left the potential's cell as it was.", "In our tests the cohesive energies of 22 transition metals missed by 0.4 eV per atom on average, and a compound carries its elements' errors in proportion.", "The states at the Fermi level are averaged over about 0.1 eV.", "A label such as Ca1 counts that element's sites, in the structure's order.", "The formation energy is relative to fcc Ca, fcc Au and orthorhombic S₈.", "Our list of phases has no other structure of this formula, so none was compared."], "values": {"formation_energy_eV_per_atom": -0.91, "energy_above_hull_meV_per_atom": 82, "cohesive_energy_eV_per_atom": 3.39, "band_gap_eV": 0.0, "states_at_fermi_level_per_eV_per_atom": 0.64, "unenhanced_sommerfeld_coefficient_mJ_per_K2_per_mol_of_atoms": 1.52, "density_g_per_cm3": 4.02, "volume_Å3_per_atom": 30.56, "magnetic_order": "none", "formation_energy_with_spin_orbit_eV_per_atom": -0.918, "band_gap_with_spin_orbit_eV": 0.0, "states_at_fermi_level_with_spin_orbit_per_eV_per_atom": 0.63, "dimensions_of_bonding": 3, "is_polar": false, "nearest_neighbours_Å": {"Ca–S": 2.74, "Ca–Au": 2.99}, "neighbours": {"Ca1": "1 S at 2.74 Å and 2 Au at 2.99 and 3.01 Å", "Ca2": "1 S at 2.82 Å and 2 Au at 3.09 and 3.10 Å", "Ca3": "1 S at 2.77 Å and 3 Au (1 at 3.01, 1 at 3.21 and 1 at 3.40 Å)", "Au": "7 Ca at 2.99 to 3.40 Å", "S": "6 Ca (2 at 2.74, 2 at 2.77 and 2 at 2.82 Å) [SCa₆ octahedron]"}, "shortest_distances_of_other_pairs_Å": {"Ca–Ca": 3.73}, "lowest_mixture_of_other_formulas": [{"formula": "Ca5Au2", "space_group": "C2/c", "share_of_atoms": 0.778, "formation_energy_eV_per_atom": -0.573, "structure_is_from": "the Materials Project"}, {"formula": "CaS", "space_group": "Fm-3m", "share_of_atoms": 0.222, "formation_energy_eV_per_atom": -2.461, "structure_is_from": "the Materials Project"}], "energy_above_that_mixture_meV_per_atom": 82}, "structure": {"cell": {"a": 6.945, "b": 7.709, "c": 12.142, "beta": 122.19}, "sites": [["Ca", "4e", 0.0994, 0.0452, 0.2492], ["Ca", "4e", 0.24, 0.6825, 0.0734], ["Ca", "4e", 0.3904, 0.1814, 0.0639], ["Au", "4e", 0.3109, 0.1101, 0.7657], ["S", "2a", 0, 0, 0]], "relaxed_in": "r²SCAN", "before_relaxation": {"source": "a calculated one from the Alexandria database", "space_group": "P2_1/c", "cell": {"a": 6.937, "b": 7.783, "c": 12.171, "beta": 122.73}, "sites": [["Ca", "4e", 0.1052, 0.0426, 0.2515], ["Ca", "4e", 0.2334, 0.6812, 0.0693], ["Ca", "4e", 0.3935, 0.1816, 0.0635], ["Au", "4e", 0.3077, 0.1107, 0.7615], ["S", "2a", 0, 0, 0]]}}, "notes_on_the_results": {"notes": ["No lower state came from starting with parallel or opposed spins."]}, "run_times": {"relaxation_and_ground_state": ["The learned potential PET-MAD, first guess at the structure, which DFT may not use (18 atoms): 18 s on 4 vCPUs (AMD EPYC).", "r²SCAN single point (18 atoms, 24 k-points, spin-polarised): 88 s on 4 vCPUs (Intel Xeon).", "r²SCAN single point, 11 runs (18 atoms): from 12 s (60 k-points, light settings) to 2.3 min (60 k-points, spin-polarised, light settings) on 16 vCPUs (Intel Xeon), summing to 8.3 min.", "r²SCAN relaxation (18 atoms, 72 k-points, 5 steps): 24 s on 16 vCPUs (Intel Xeon).", "r²SCAN single point with band energies (18 atoms, 90 k-points, bands at 159 k-points): 30 s on 16 vCPUs (Intel Xeon).", "r²SCAN single point with density of states (18 atoms, 36 k-points, 288-point k-mesh for the density of states): 27 s on 16 vCPUs (Intel Xeon).", "r²SCAN+SOC single point with density of states (18 atoms, 36 k-points, 288-point k-mesh for the density of states): 80 s on 16 vCPUs (Intel Xeon).", "Together these used 3.1 vCPU-hours."]}}